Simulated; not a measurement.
{"material": "amorphous Ge₉Te₈₀Se₁₁", "family": "selector and phase-change alloys", "design": {"base": "Te", "second": "Se", "second_percent": 11, "third": "Ge", "third_percent": 9, "fourth": null, "fourth_percent": 0}, "nominal_atomic_percent": {"Ge": 9.0, "Se": 11.0, "Te": 80.0}, "method": "A learned potential (a NEP) cooled 6 melts of about 100 atoms (starting temperature 1200 K) at 0.7 K/ps, under 0.3 GPa, and another, PET-MAD, annealed them. r²SCAN+rVV10 then relaxed each glass's atoms and volume at 0 K. The melts were cooled under a load, which was chosen to bring six trial glasses near their measured densities. So fast a quench leaves more disorder than a real glass has, and the composition may really crystallise or unmix. VASP then calculated the cells in r²SCAN+rVV10 at one k-point, without spin. A cell counts as relaxed if no force is over 0.15 eV/Å. A learned potential proposes how the ions follow a strain or a field, and directions in which it slides are pinned. That can leave one cell's modulus a fifth too high. The moduli are Voigt's averages, an upper bound. Neighbours are counted within 0.4 Å of the sum of their covalent radii but not across four-membered rings, and their means are over the atoms. The mean bond length averages each kind of bond's median. The formation energy is from the elements' crystals and molecules, whose runs had their own cutoff and k-meshes, with no correction. The electrons' responses are plain r²SCAN's. The spectrum is of independent electrons on a finer mesh, with the empty bands raised by HSE06's shift. Tauc's line is fitted where α is 100,000 to 400,000 per cm. The index is at 1550 nm, from that spectrum alone. The index leaves out the defects' absorption, below the Tauc gap or under 0.25 eV in r²SCAN. A nearly gapless cell's index can be a fifth from the others'.", "check_against_measurements": {"summary": "Against measurements on chalcogenide films and glasses, this method's mean error, and its root-mean-square error in a change, were: density 3% low and 4% (32 cases, and 1 with no value); Young's modulus 14% low and 20% (32 cases); index 7% high and 11% (18 cases); dielectric constant κ 4% high and 24% (8 cases, and 2 with no value); Tauc gap 22% low and 29% (27 cases). Over amorphous materials of all sorts, they were 1% high and 2% for 50 bond lengths, and 1% high and 13% for 53 coordination numbers. Between like materials the Tauc gap did no better than predicting no change. There were too few cases to judge dielectric constant κ. No formation energy or thermal conductivity was compared.", "properties": {"density": {"bar": "met", "least_change_taken_as_resolved": "10%"}, "Young's modulus": {"bar": "missed, with an error in a change of 20%, against a bar of 13% and 44% for predicting no change", "least_change_taken_as_resolved": "22%"}, "refractive index": {"bar": "missed, with an error in a change of 11%, against a bar of 3.5% and 22% for predicting no change", "least_change_taken_as_resolved": "13%"}, "mean bond length": {"bar": "missed, with an error in a change of 2.7% among films, against a bar of 2% and 22% for predicting no change", "least_change_taken_as_resolved": "4%"}, "mean coordination number": {"bar": "missed, with an error in a change of 13% (15% among films), against a bar of 10% and 69% for predicting no change", "least_change_taken_as_resolved": "17%"}}, "failed": {"Tauc gap, between like materials": "an error in a change of 29%, against a bar of 9% and 24% for predicting no change"}}, "remarks": ["Tauc's line is fitted to the cells' mean r²SCAN spectrum of independent electrons, raised by that much, where α is 100,000 to 400,000 cm⁻¹."], "density_g_per_cm3": {"mean": 5.466, "standard_error": 0.034, "cells": 6}, "youngs_modulus_gpa": {"mean": 18.715, "standard_error": 0.72, "cells": 6}, "refractive_index": {"mean": 4.396, "standard_error": 0.091, "cells": 4}, "tauc_gap_ev": {"mean": 0.598, "standard_error": 0.034, "cells": 4}, "mean_coordination": {"mean": 2.357, "standard_error": 0.032, "cells": 6}, "mean_bond_length_angstrom": {"mean": 2.732, "standard_error": 0.007, "cells": 6}, "formation_energy_ev_per_atom": {"mean": 0.072, "standard_error": 0.002, "cells": 6}, "reuss_lower_bound_on_youngs_modulus_gpa": 16.898, "neighbours": {"Ge": {"Se": {"number": 1.852, "median_distance_angstrom": 2.392}, "Te": {"number": 2.056, "median_distance_angstrom": 2.629}}, "Se": {"Ge": {"number": 1.515, "median_distance_angstrom": 2.392}, "Te": {"number": 0.47, "median_distance_angstrom": 2.597}}, "Te": {"Ge": {"number": 0.231, "median_distance_angstrom": 2.629}, "Se": {"number": 0.065, "median_distance_angstrom": 2.597}, "Te": {"number": 1.938, "median_distance_angstrom": 2.838}}}, "spectrum": {"note": "Near and below the gap it includes the defect states that so fast a quench leaves.", "photon_energy_ev": [0.1, 0.6, 1.1, 1.6, 2.1, 2.6, 3.1, 3.6], "epsilon_2": [0.0, 11.6, 8.194, 15.05, 18.067, 17.945, 15.101, 10.995]}, "notes_on_the_results": {"remarks": ["Cell 1 gave no response to a field. Its gap in r²SCAN is under 0.25 eV, which is too narrow for a finite field.", "Cell 2 gave no response to a field. Its gap in r²SCAN is under 0.25 eV, which is too narrow for a finite field.", "Cell 3 gave no response to a field. Its gap in r²SCAN is under 0.25 eV, which is too narrow for a finite field.", "Cell 4 gave no response to a field. Its gap in r²SCAN is under 0.25 eV, which is too narrow for a finite field.", "HSE06's highest filled and lowest empty levels at Γ, which may be a defect's, lie 0.24, 0.35, 0.25, 0.28 eV apart in the cells. It puts the six levels on each side of the gap 0.27 eV further apart, on average, than r²SCAN does.", "The cells' own indices are 4.603, 4.479, 4.307, 4.187, and those cells' mean density is 5.471 g/cm³.", "These cells' mean spectrum absorbs at the index's wavelength (α is about 60,000 cm⁻¹), so that figure is the real part."]}, "run_times": ["melt and quench on a learned NEP in LAMMPS, and an anneal on PET-MAD-S 1.6, 6 runs (100 atoms): 778 to 1,243 s each on 4 vCPUs (AMD EPYC).", "r²SCAN+rVV10 relaxation in VASP, 6 runs (100 atoms): 820 to 3,302 s each on 16 vCPUs (AMD EPYC, Intel Xeon).", "a step, with no result, 4 runs: 62 to 175 s each on 16 vCPUs (AMD EPYC, Intel Xeon).", "r²SCAN+rVV10 elastic constants in VASP, 6 runs (100 atoms): 1,043 to 1,865 s each on 16 vCPUs (AMD EPYC, Intel Xeon).", "HSE06 levels in VASP, 4 runs (100 atoms): 204 to 352 s each on 16 vCPUs (AMD EPYC).", "r²SCAN optical spectrum in VASP, 4 runs (100 atoms): 662 to 1,090 s each on 16 vCPUs (AMD EPYC)."]}